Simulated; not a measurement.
{"formula": "ZnInAlTe2Se2", "space_group": "C2", "property": "refractive index and optical absorption", "method": {"name": "r²SCAN+rVV10 by independent particles, moved to HSE06's gap, without excitons, local fields, phonons or spin–orbit coupling", "program": "dft", "known_error": "In our tests on 54 crystals with direct gaps over 1.2 eV, it missed the refractive index measured below the gap by 3% on average, while Abbe numbers were about a quarter too high, and absorption near the edge was often only half the measured."}, "notes": ["If p, d or f levels of Te form a band edge, spin–orbit coupling mixes them, which can shrink the spread between polarisations.", "The onsets share the error of HSE06's gap. In our tests on 150 semiconductors to which it gave 1 to 4 eV, HSE06 missed the measured gap by 0.3 eV on average, and was up to about 1 eV too narrow in ionic ones.", "The remaining notes are on the crystal's structure and ground state.", "The gap in r²SCAN+rVV10 is typically 20 to 30% too narrow, by our tests.", "With spin–orbit coupling a gap in r²SCAN+rVV10 is usually too narrow, so it needn't be nearer the real one than the gap without."], "caution": "Some of these results are doubtful; see the notes after them.", "values": {"refractive_index_at_long_wavelengths": 2.7, "electronic_permittivity": 7.31, "refractive_index_at_589_nm": 3.08, "refractive_index_at_589_nm_by_polarisation": {"perpendicular to the ab plane": 2.93, "along b": 2.94, "along a": 3.34}, "birefringence_at_long_wavelengths": 0.163, "birefringence_at_589_nm": 0.408, "abbe_number": null, "onset_of_direct_absorption_at_1_per_μm_eV": 2.12, "onset_above_band_gap_eV": 0.24, "onset_of_direct_absorption_at_10_per_μm_eV": 2.57, "direct_absorption_at_589_nm_per_μm": 0.98, "efficiency_of_an_ideal_solar_cell_0.5_μm_thick_by_direct_absorption_percent": 19.8}, "structure": {"cell": {"a": 8.168, "b": 11.757, "c": 5.835, "beta": 134.37}, "sites": [["Zn", "2a", 0, 0, 0], ["In", "2b", 0, 0.7366, 0.5], ["Al", "2a", 0, 0.5028, 0], ["Te", "4c", 0.2158, 0.3672, 0.4944], ["Se", "4c", 0.2385, 0.1186, 0.9668]], "relaxed_in": "r²SCAN+rVV10", "starting_structure": "a calculated one from the Open Quantum Materials Database"}, "ground_state": {"method": "r²SCAN+rVV10", "program": "dft", "energy_above_hull_meV_per_atom": 65, "magnetic_order": "none"}, "notes_on_the_results": {"notes": ["Every transition is moved up by 0.39 eV, which makes the least direct gap 1.88 eV, as in HSE06. That is also its band gap.", "The transition across r²SCAN+rVV10's least direct gap, at Γ, is allowed: its Kane energy 2|p|²/m is 2.24 eV, as a mean over polarisations.", "Some polarisation reaches 1 per μm at 1.91 eV, and at 2.33 eV all of them do, a spread of 0.42 eV. The first polarisation lies at 4° from a and the last perpendicular to the ab plane, 85° apart.", "Up to 9 eV, the mean ε₂, smoothed by 0.1 eV, has peaks of 4.5 at 2.8 eV and 13 at 5.4 eV.", "Light of 589 nm lies above the direct gap, so the index there is the real part of a complex one, which we haven't tested and which can change fast with the wavelength. The mean index rises by 0.5006 from 656 to 486 nm, for an Abbe number of 4.2, which doesn't count, since the crystal absorbs at or near those wavelengths.", "Sunlight (AM1.5G) offers 17.5 mA/cm² above the band gap of 1.88 eV, of which a film 500 nm thick on a mirror, with no reflection at its front, absorbs 13.7. With only the radiative loss of a perfect absorber with that gap, a film's efficiency would be 19.8%.", "Spin–orbit coupling, which is left out, narrows the least direct gap by 0.14 eV, and may move the onsets by as much."]}, "run_times": {"this_property": ["HSE06 single point with band energies (7 atoms, 75 k-points, bands at 4 k-points): 23 s on 16 vCPUs (AMD EPYC).", "r²SCAN+rVV10 single point with independent-particle optics (7 atoms, 90 k-points, 82 bands, k·p interpolation between the k-points): 53 s on 4 vCPUs (AMD EPYC).", "r²SCAN+rVV10 single point with independent-particle optics (7 atoms, 90 k-points, 1 k-point for the optics, 12 empty bands): 42 s on 4 vCPUs (AMD EPYC).", "Together these used 12 vCPU-minutes."]}}